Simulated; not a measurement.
{"formula": "FeSi", "space_group": "P2_13", "property": "the optical frequencies, with the atoms that move in each", "method": {"name": "lattice dynamics at Γ, starting from the crystal as relaxed in revTPSS", "program": "VASP 6.6.1", "run_in": "revTPSS", "as_run": ["VASP calculated the vibrations at Γ from displacements in revTPSS, for the relaxed crystal."], "in_general": "The harmonic frequencies at the zone centre of the primitive cell are calculated in the ground state's own method and magnetic order, for a metal or an insulator. They leave out the longitudinal shift, anharmonicity and the rest of the zone, so they can't show that a crystal is stable. Against 15 or more crystals' measurements, r²SCAN's and HSE06's highest frequency was typically 2 or 3% off, more if soft. Our DFT code gives the force constants, or VASP the forces on displaced atoms, from which our own scripts take them. The scripts impose the crystal's symmetry and the acoustic sum rule, and find the modes."}, "notes": ["VASP calculated the vibrations at Γ from displacements in revTPSS, for the relaxed crystal."], "values": {"lowest_optical_vibration_at_Γ_in_cm⁻¹": 226, "highest_vibration_at_Γ_without_the_longitudinal_shift_in_cm⁻¹": 490}, "structure": {"cell": {"a": 4.397}, "sites": [["Fe", "4a", 0.1122, 0.1122, 0.1122], ["Si", "4a", 0.4084, 0.4084, 0.4084]], "relaxed_in": "revTPSS", "starting_structure": "a calculated one from the Materials Project"}, "notes_on_the_results": {"notes": ["Optical vibrations at Γ in cm⁻¹, each with the element that has the largest share of its kinetic energy: 226 (×2, 58% Fe), 256 (×3, 65% Fe), 263 (99% Fe), 315 (×3, 68% Fe), 364 (×2, 58% Si), 364 (×3, 51% Si), 386 (×3, 67% Si), 425 (99% Si), 490 (×3, 82% Si). In a polar crystal these are the transverse frequencies.", "Each element's frequency in cm⁻¹, if one of its atoms moved in every primitive cell, all in step, with the other atoms held, as a root mean square over sites and directions: Fe 295 and Si 369. The root mean square of all the frequencies at Γ, with the three acoustic ones as zero, is 334 cm⁻¹."]}, "run_times": {"this_calculation": ["VASP, revTPSS forces in one displaced cell for Γ phonons, 4 runs (8 atoms, 432 k-points): 3.5 to 5.9 min each on 16 vCPUs, summing to 18 min."]}}